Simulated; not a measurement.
{"formula": "Zn5In2S8", "space_group": "I-4m2", "property": "Pockels effect", "method": {"name": "r²SCAN perturbation theory for χ⁽²⁾, the Raman tensors, the Born charges and the vibrations at Γ, in a clamped cell at 0 K and at low optical frequency", "program": "The DFT code, with our own scripts for combining those by Veithen, Gonze and Ghosez's formula", "known_error": "In our tests on ten bulk crystals with gaps over 1.5 eV in r²SCAN, a main entry was typically 16% from the measured one and 0.6 to 1.3 times it, but three or four times off against films of AlN and GaN, and other entries were rougher."}, "notes": ["r is in Voigt's notation, with x, y and z along a, b and c. Symmetry gives the entries that aren't listed, and all change sign in the inverted crystal.", "Each largest value is over all polarisations of the light and directions of the field. The field's sense, which isn't given, is the one that makes r positive, and its parts' signs follow that.", "A field E changes the refractive index n by −n³rE/2.", "The remaining notes are on the crystal's structure and ground state.", "The gap in r²SCAN is typically 20 to 30% too narrow, by our tests."], "values": {"largest_r_pm_per_V": 3.48, "largest_n3r_pm_per_V": 45.6, "largest_n3r_over_the_permittivity_along_the_field_pm_per_V": 4.85, "of_the_largest_r": {"light_polarised": "at θ = 61° from z and φ = 0° from x", "field": "at θ = 44° from z and φ = 0° from x", "electrons_part_pm_per_V": 2.23, "ions_part_pm_per_V": 1.25, "clamped_permittivity_along_the_field": 9.43, "vibrations_that_give_most": [{"frequency_cm-1": 98, "part_pm_per_V": 0.62, "kinetic_energy": "40% on In, 34% on S and 26% on Zn"}, {"frequency_cm-1": 249, "part_pm_per_V": 0.24, "kinetic_energy": "73% on S and 27% on Zn"}, {"frequency_cm-1": 264, "part_pm_per_V": 0.22, "kinetic_energy": "66% on S and 31% on Zn"}]}, "r_pm_per_V": {"r13": -3.3, "r51": -2.83}, "electrons_parts_pm_per_V": {"r13": -1.96, "r51": -1.95}, "ions_parts_pm_per_V": {"r13": -1.34, "r51": -0.88}, "refractive_indices_for_light_polarised": {"across c": 2.356, "along c": 2.362}}, "structure": {"cell": {"a": 7.689, "c": 10.97}, "sites": [["Zn", "2a", 0, 0, 0], ["Zn", "8h", 0.2386, 0.7386, 0.25], ["In", "4f", 0, 0.5, 0.0112], ["S", "8i", 0.2282, 0, 0.6255], ["S", "8i", 0.2428, 0, 0.1299]], "relaxed_in": "r²SCAN", "starting_structure": "a calculated one, made by putting other elements into a structure from the Materials Project or the Crystallography Open Database and relaxing it with the learned potential PET-OMat"}, "ground_state": {"method": "r²SCAN", "program": "dft", "energy_above_hull_meV_per_atom": 27, "magnetic_order": "none"}, "notes_on_the_results": {"notes": ["The electrons' response keeps r²SCAN's own gap, which is about 2.0 eV on its k-mesh, though a mesh can miss the band edges. The cell is clamped, as above its acoustic resonances, so the part that a piezoelectric strain adds is left out.", "The product n³r is largest for about the same light and field as r.", "The ratio of n³r to the clamped permittivity along the field is largest for about the same light and field as r."]}, "run_times": {"this_property": ["r²SCAN DFPT Raman tensors and χ⁽²⁾ with their ground state (15 atoms, 3×3×3 k-mesh, 5×5×5 k-mesh for the density and further k-points of its own for the field's response): 3.8 min on 16 vCPUs (AMD EPYC).", "r²SCAN DFPT Γ-point phonons, permittivity and Born charges with their ground state (15 atoms, 75 k-points, further k-points of its own for the field's response): 3.7 min on 4 vCPUs (Intel Xeon 6975P-C).", "Together these used 76 vCPU-minutes."]}}